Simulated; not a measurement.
{"material": "amorphous SiO₂/largely crystalline HfO₂ with an oxide layer of 50% Ce and 50% Yb, at 3.6×10¹⁴ cations/cm²", "family": "thinner and thicker dipole layers between amorphous silica and largely crystalline hafnia", "design": {"dopant": "Ce", "codopant": "Yb", "share": 50, "cations": 4}, "added_cations_1e14_per_cm2": {"Ce": 1.81, "Yb": 1.81}, "method": "Learned potentials made this structure. NEP89 quenched the two films, and PET-MAD relaxed them, and then, with every mass set to 25 u, melted the middle of the stack at 5000 K, held it at 3200 K for 4.5 ps, cooled it to 1400 K in 9 ps and then to 100 K, and relaxed it. r²SCAN in VASP at 420 eV (PAW, Γ point, dipole correction) then relaxed it for up to 12 steps, towards 0.12 eV/Å. Atoms tagged 0 stayed where the potentials put them, and those tagged 2 moved as one body. A threshold shift is the vacuum step of a blank, which is the same stack with a layer of HfO₂, less this stack's. The learned potential is poor for open 4f shells, so it melted Lu in place of Yb, and only the DFT relaxation tells the two apart. There Yb is trivalent, with its 4f electrons held in the core, so their levels are left out of the gap. Our DFT code has no PAW file of Eu, Gd or Yb with 4f in the core, so VASP calculated these cells. The undoped ones are our DFT code's. The blank's layer has as many cations as this one. What HSE06 adds to the blank is taken from a blank with eight. No cell was tested for whether bonds still join the silica to the hafnia.", "check_against_measurements": "At this dose the method failed its check. With La, Al and Y, mean shifts from the blank were 0.165 V off, where predicting no shift gives 0.166, though the three came out in the measured order. From the stack with no layer, which wasn't the check's zero, they were 0.05 V off. The measured values were interpolated or scaled from other doses, and the other elements and quantities are unchecked at this one. No measured shift was compared for Ce. No measured shift was compared for Yb.", "limits": "There is no silicon channel, gate metal or fixed charge, and the layer was put at the interface by hand. The potentials have no explicit long-range electrostatics. PET-MAD's energies favour large dipoles more than r²SCAN's do, so it probably exaggerates differences between layers. The slab's free faces can set its gap. The melt's height is fixed by an assumed volume for each oxide, which the added thickness mostly repeats.", "note": "This is one small glass. Its step scatters from glass to glass by 0.6 to 1.2 V, depending on the layer, so only the mean of many is a prediction. A state's shares are of its weight inside VASP's PAW spheres, and another division would give other shares.", "zero_of_the_shifts": "The blank only adds HfO₂ to HfO₂, which should shift nothing, yet its vacuum step lies 0.21 ± 0.05 V from that of the stack with no layer, for an unknown cause. So the zero of these shifts is unsure by about that much, and those from the blank were mostly more negative than the measured ones.", "threshold_shift_of_all_cells_V": {"mean": -0.228, "standard_error": 0.074, "cells": 122, "mean_from_the_stack_with_no_layer": -0.015}, "r2SCAN": {"vacuum_step_hafnia_less_silica_eV": -0.878, "slab_gap_eV": 1.461, "highest_filled_state_shares": {"O": 0.94, "Si": 0.0, "Hf": 0.06, "Ce": 0.0, "Yb": 0.0}, "lowest_empty_state_shares": {"O": 0.02, "Si": 0.0, "Hf": 0.0, "Ce": 0.98, "Yb": 0.0}, "threshold_shift_V": -0.525, "largest_force_left_eV_per_angstrom": 0.355, "dopants": {"Ce": {"effective_coordination_number": 5.01, "oxygen_bond_angstrom": 2.239, "share_of_its_oxygens_on_Si": 0.27, "share_of_its_oxygens_on_Hf": 0.82}, "Yb": {"effective_coordination_number": 4.8, "oxygen_bond_angstrom": 2.171, "share_of_its_oxygens_on_Si": 0.38, "share_of_its_oxygens_on_Hf": 0.75}}, "Si_O_Si_bridges": 43, "oxygens_on_one_Si": 11, "O_O_bonds": 0}, "structure_from_the_learned_potentials": {"cell_angstrom": [10.5, 10.5, 28.0], "elements": "O O O Si O Si Si Si Si O O O Si O O Si O O Si O Si O O Si O Si O Si O Si O O O O O Si O O Si O Si O O O O O O Si O O O O O O O Si O Si Si Si Si O Si O O O O O Si O O O O Hf O Hf Hf O O O O O O O O O Hf Hf O O O Hf O Hf O O O O Hf O Hf O O O Hf O Hf Hf O O O O Hf Hf Hf O Hf Hf O Hf O O O Hf Hf Hf O O O Hf O Hf O O O O O O O O Hf O O O O Ce O O O O O Ce Yb Yb O", "tags": "10100111100101111100001100001000111111010101001000010001111010110101010022122122122221112121112222212211211121221221111211112212122111212111122211111111111", "positions_angstrom": [[3.572, 8.344, 10.618], [8.64, 5.703, 7.613], [1.851, 9.678, 9.166], [5.654, 4.928, 6.804], [6.681, 10.021, 8.913], [5.43, 0.472, 8.867], [1.433, 0.955, 11.544], [3.658, 9.192, 12.05], [1.254, 4.599, 9.228], [6.353, 4.644, 8.25], [8.553, 8.902, 7.495], [2.444, 10.297, 12.04], [1.719, 0.686, 8.594], [10.386, 0.517, 11.827], [9.791, 6.115, 14.361], [9.771, 7.077, 13.025], [5.381, 1.181, 10.332], [3.671, 8.206, 13.347], [2.967, 1.622, 6.025], [2.766, 3.223, 5.714], [8.082, 9.222, 8.992], [2.188, 3.916, 8.083], [7.929, 7.97, 10.026], [3.766, 1.288, 16.407], [8.873, 7.211, 5.466], [7.969, 4.474, 8.46], [9.904, 9.843, 5.454], [2.728, 4.519, 6.668], [10.134, 3.801, 11.94], [0.227, 0.651, 5.995], [0.451, 7.987, 6.836], [4.494, 1.259, 5.532], [8.695, 2.095, 10.573], [9.192, 10.17, 9.699], [8.198, 4.529, 10.05], [3.17, 8.769, 9.076], [1.585, 1.486, 9.99], [10.228, 0.233, 14.961], [8.563, 2.838, 6.072], [1.794, 2.327, 12.334], [8.208, 5.837, 6.042], [7.579, 0.149, 11.738], [2.876, 1.287, 7.619], [4.299, 4.727, 14.247], [8.455, 3.114, 7.686], [5.592, 3.574, 5.938], [5.887, 7.448, 14.885], [9.53, 8.482, 6.282], [0.432, 0.506, 7.611], [6.58, 5.996, 5.995], [1.726, 0.815, 5.333], [2.028, 8.199, 19.047], [4.114, 5.325, 6.929], [0.811, 6.047, 8.622], [7.326, 1.817, 5.657], [7.862, 7.12, 11.42], [6.001, 1.941, 12.85], [1.259, 3.852, 12.099], [6.028, 0.731, 11.787], [1.43, 6.865, 7.37], [8.974, 0.573, 11.015], [1.761, 5.754, 6.219], [9.375, 3.532, 10.55], [1.874, 4.597, 10.758], [8.563, 4.352, 5.387], [6.405, 6.525, 11.566], [5.712, 1.647, 7.771], [4.295, 9.829, 8.555], [5.797, 2.002, 6.2], [9.412, 6.434, 11.549], [2.737, 7.598, 8.0], [9.898, 2.016, 5.691], [8.216, 3.096, 20.854], [9.69, 10.095, 22.238], [5.988, 3.69, 16.829], [9.692, 3.095, 22.238], [1.852, 8.345, 21.135], [3.92, 10.382, 18.491], [0.486, 4.843, 22.606], [2.966, 6.595, 20.851], [10.442, 9.694, 17.442], [5.687, 6.597, 20.657], [8.545, 1.346, 22.667], [3.293, 4.845, 22.665], [8.214, 6.598, 20.854], [8.951, 8.251, 15.668], [7.715, 6.581, 15.069], [5.852, 10.129, 18.365], [0.485, 8.346, 22.609], [7.146, 8.365, 19.082], [5.686, 10.095, 20.657], [5.994, 6.662, 18.484], [5.112, 8.209, 17.56], [2.65, 4.016, 15.044], [0.439, 3.094, 20.65], [5.734, 1.345, 22.614], [2.968, 3.095, 20.85], [8.545, 8.347, 22.667], [4.44, 3.094, 22.241], [2.434, 0.344, 16.302], [7.103, 1.346, 21.142], [3.292, 1.346, 22.664], [9.705, 4.503, 18.076], [3.793, 2.293, 15.105], [7.104, 4.846, 21.14], [0.456, 8.123, 13.211], [2.016, 10.03, 18.202], [10.423, 5.24, 16.264], [0.436, 10.094, 20.651], [5.1, 0.304, 16.281], [0.437, 6.596, 20.652], [8.546, 4.848, 22.666], [9.055, 0.703, 16.49], [7.101, 8.347, 21.144], [1.855, 4.844, 21.135], [0.119, 6.934, 17.314], [5.11, 3.376, 18.588], [8.89, 8.239, 17.643], [1.609, 4.577, 13.48], [4.436, 10.095, 22.241], [7.515, 6.733, 17.145], [8.467, 4.718, 15.923], [1.768, 4.802, 18.921], [2.403, 6.53, 17.948], [1.854, 1.346, 21.134], [9.69, 6.596, 22.238], [0.967, 3.416, 16.391], [5.734, 4.845, 22.611], [7.84, 2.142, 15.85], [4.437, 6.594, 22.241], [5.689, 3.094, 20.656], [8.009, 3.512, 17.485], [8.195, 7.717, 13.052], [6.834, 5.137, 13.916], [3.292, 8.345, 22.663], [1.56, 1.347, 18.997], [0.485, 1.346, 22.606], [6.403, 1.641, 18.756], [10.455, 3.658, 9.35], [4.278, 5.557, 18.256], [0.685, 3.096, 18.444], [2.964, 10.096, 20.851], [8.214, 10.096, 20.854], [5.733, 8.345, 22.616], [2.511, 8.246, 16.519], [6.103, 3.221, 14.58], [9.419, 2.009, 17.967], [6.857, 4.695, 18.973], [3.697, 2.411, 17.613], [5.086, 9.973, 12.218], [2.11, 5.634, 16.113], [0.683, 8.957, 15.228], [5.112, 6.409, 13.203], [4.398, 8.79, 15.619], [7.719, 9.968, 17.278]]}, "structure_after_r2SCAN": {"cell_angstrom": [10.5, 10.5, 28.0], "elements": "O O O Si O Si Si Si Si O O O Si O O Si O O Si O Si O O Si O Si O Si O Si O O O O O Si O O Si O Si O O O O O O Si O O O O O O O Si O Si Si Si Si O Si O O O O O Si O O O O Hf O Hf Hf O O O O O O O O O Hf Hf O O O Hf O Hf O O O O Hf O Hf O O O Hf O Hf Hf O O O O Hf Hf Hf O Hf Hf O Hf O O O Hf Hf Hf O O O Hf O Hf O O O O O O O O Hf O O O O Ce O O O O O Ce Yb Yb O", "tags": "10100111100101111100001100001000111111010101001000010001111010110101010022122122122221112121112222212211211121221221111211112212122111212111122211111111111", "positions_angstrom": [[3.646, 8.414, 10.566], [8.64, 5.703, 7.613], [1.902, 9.696, 9.174], [5.654, 4.928, 6.804], [6.681, 10.021, 8.913], [5.41, 0.433, 8.804], [1.388, 0.988, 11.524], [3.623, 9.242, 11.992], [1.24, 4.594, 9.222], [6.353, 4.644, 8.25], [8.553, 8.902, 7.495], [2.405, 10.326, 12.014], [1.719, 0.686, 8.594], [10.351, 0.539, 11.813], [9.833, 6.187, 14.083], [9.813, 7.127, 12.752], [5.25, 1.072, 10.287], [3.571, 8.232, 13.252], [2.967, 1.622, 6.025], [2.766, 3.223, 5.714], [8.082, 9.222, 8.992], [2.188, 3.916, 8.083], [7.905, 7.913, 9.89], [3.854, 1.386, 16.263], [8.873, 7.211, 5.466], [7.969, 4.474, 8.46], [9.904, 9.843, 5.454], [2.728, 4.519, 6.668], [10.107, 3.79, 11.941], [0.227, 0.651, 5.995], [0.451, 7.987, 6.836], [4.494, 1.259, 5.532], [8.658, 2.09, 10.566], [9.188, 10.148, 9.717], [8.165, 4.506, 10.051], [3.206, 8.778, 9.017], [1.539, 1.498, 9.973], [10.276, 0.455, 14.607], [8.563, 2.838, 6.072], [1.769, 2.34, 12.324], [8.208, 5.837, 6.042], [7.523, 0.118, 11.684], [2.876, 1.287, 7.619], [4.289, 4.788, 14.036], [8.455, 3.114, 7.686], [5.592, 3.574, 5.938], [5.912, 7.576, 14.596], [9.53, 8.482, 6.282], [0.432, 0.506, 7.611], [6.58, 5.996, 5.995], [1.726, 0.815, 5.333], [2.096, 8.524, 18.619], [4.114, 5.325, 6.929], [0.811, 6.047, 8.622], [7.326, 1.817, 5.657], [7.846, 7.052, 11.248], [6.01, 2.015, 12.645], [1.233, 3.865, 12.1], [5.983, 0.719, 11.72], [1.43, 6.865, 7.37], [8.938, 0.572, 11.008], [1.761, 5.754, 6.219], [9.353, 3.524, 10.547], [1.85, 4.597, 10.751], [8.563, 4.352, 5.387], [6.371, 6.501, 11.373], [5.712, 1.647, 7.771], [4.319, 9.782, 8.397], [5.797, 2.002, 6.2], [9.419, 6.405, 11.333], [2.737, 7.598, 8.0], [9.898, 2.016, 5.691], [8.199, 3.387, 20.399], [9.673, 10.386, 21.784], [6.0, 3.874, 16.509], [9.675, 3.386, 21.784], [1.836, 8.636, 20.681], [3.957, 11.01, 17.853], [0.469, 5.134, 22.152], [2.949, 6.886, 20.396], [10.517, 9.919, 17.05], [5.67, 6.888, 20.202], [8.528, 1.637, 22.212], [3.277, 5.136, 22.21], [8.197, 6.889, 20.4], [9.067, 8.373, 15.297], [7.735, 6.699, 14.765], [5.962, 10.44, 17.923], [0.468, 8.637, 22.154], [7.146, 8.661, 18.658], [5.669, 10.386, 20.203], [5.993, 6.974, 18.086], [5.041, 8.516, 17.254], [2.729, 4.031, 14.974], [0.422, 3.385, 20.196], [5.717, 1.636, 22.159], [2.951, 3.386, 20.396], [8.528, 8.638, 22.213], [4.423, 3.385, 21.786], [2.463, 0.52, 15.894], [7.086, 1.637, 20.688], [3.276, 1.637, 22.209], [9.691, 4.695, 17.764], [3.924, 2.364, 14.863], [7.088, 5.137, 20.686], [0.475, 8.199, 12.861], [2.006, 10.316, 17.796], [10.445, 5.393, 15.928], [0.42, 10.385, 20.197], [5.256, 0.477, 15.895], [0.42, 6.887, 20.197], [8.529, 5.139, 22.212], [9.138, 0.945, 16.152], [7.084, 8.638, 20.689], [1.838, 5.135, 20.681], [0.183, 7.094, 17.014], [4.999, 3.815, 18.199], [8.95, 8.446, 17.23], [1.603, 4.602, 13.456], [4.42, 10.386, 21.787], [7.527, 7.02, 16.798], [8.448, 4.931, 15.686], [1.769, 5.045, 18.534], [2.31, 6.778, 17.574], [1.837, 1.637, 20.68], [9.673, 6.887, 21.784], [0.907, 3.56, 16.063], [5.717, 5.136, 22.156], [7.882, 2.35, 15.559], [4.42, 6.885, 21.786], [5.672, 3.385, 20.202], [7.996, 3.677, 17.232], [8.215, 7.74, 12.801], [6.802, 5.257, 13.676], [3.275, 8.636, 22.208], [1.574, 1.597, 18.581], [0.468, 1.637, 22.152], [6.539, 1.88, 18.383], [10.432, 3.663, 9.346], [4.308, 5.777, 17.897], [0.666, 3.334, 18.098], [2.948, 10.387, 20.397], [8.197, 10.387, 20.4], [5.716, 8.636, 22.161], [2.506, 8.445, 16.083], [6.094, 3.306, 14.35], [9.449, 2.198, 17.662], [6.834, 4.994, 18.561], [3.61, 2.855, 17.158], [5.036, 10.017, 12.302], [2.137, 5.757, 15.866], [0.798, 9.201, 14.8], [5.062, 6.448, 13.005], [4.465, 8.979, 15.24], [7.794, 10.184, 16.856]]}, "run_times": ["melt and quench of 2 cells with the learned potential PET-MAD, 64 runs (155 atoms): 1,972 to 4,486 s each on 4 vCPUs (AMD EPYC, Intel Xeon).", "r²SCAN relaxation in VASP, 128 runs (155 atoms): 1,279 to 12,850 s each on 16 vCPUs (AMD EPYC, Intel Xeon).", "HSE06 single point in VASP, 4 runs (155 atoms): 1,274 to 2,523 s each on 16 vCPUs (AMD EPYC, Intel Xeon)."]}